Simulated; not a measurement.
{"formula": "Dy5Tl3", "space_group": "P6_3/mcm", "property": "electric field gradients and quadrupole couplings", "method": {"name": "r²SCAN", "program": "our DFT code", "known_error": "In our tests on 74 crystals, 83 quadrupole couplings of various elements lay typically 10% from the measured ones, and within 25% four times in five, though small ones can be far off."}, "notes": ["The gradients are for atoms at rest. Vzz is the tensor's principal value of largest size. A site's number counts its element's sites in the structure's order.", "Spin–orbit coupling is left out, which can move the gradients at and beside Tl. In our tests it moved some heavy elements' by next to nothing, and Bi's in Bi₂Se₃ by over half.", "We haven't compared a gradient at Tl with measurement, so the known error doesn't cover it.", "In our tests on five metals of lanthanides with 4f in the core, each relaxed in both codes, our DFT code's and VASP's gradients at atoms other than the lanthanide and Pt differed by up to a quarter, and small ones and their asymmetries by more.", "The remaining notes are on the crystal's structure and ground state.", "Dy is calculated as trivalent, with its 4f electrons held in the core, so their moment and levels are left out. Its PAW file is pslibrary's, regenerated with an added f projector that was set by agreement with VASP.", "The ground state's values with spin–orbit coupling are our DFT code's without it, plus the changes that VASP finds in r²SCAN, since our DFT code can't add it with our PAW files that hold 4f electrons in the core."], "caution": "Some of these results are doubtful; see the notes after them.", "structure": {"cell": {"a": 8.959, "c": 6.639}, "sites": [["Dy", "4d", "1/3", "2/3", 0], ["Dy", "6g", 0.2367, 0, 0.25], ["Tl", "6g", 0.5976, 0, 0.25]], "relaxed_in": "r²SCAN", "starting_structure": "a calculated one from the Materials Project"}, "values": {"sites": {"Dy1": {"Vzz_1e21_V_per_m2": null}, "Dy2": {"Vzz_1e21_V_per_m2": null}, "Tl": {"Vzz_1e21_V_per_m2": 39.5, "asymmetry": 0.08, "Vzz_axis": "along c"}}}, "ground_state": {"method": "r²SCAN", "program": "our DFT code", "energy_above_hull_meV_per_atom": 14, "magnetic_order_without_4f_moments": "none"}, "notes_on_the_results": {"notes": ["In 10²¹ V/m², Vzz comes out as −5.06 (asymmetry 0.00) at Dy1 and −12.0 (asymmetry 0.12) at Dy2. That isn't given as a value, since the 4f electrons are frozen as a round shell, which leaves out their own gradient.", "By Löwdin's projections, Tl's p orbital along the axis of Vzz holds 0.75 electrons, and the two across it 0.97 each on average. These counts move charge from anions to cations, so they compare only between sites with like neighbours, and to about 0.03 electron. In our tests such counts followed large changes of a gradient, but not always those of about 10%."]}, "run_times": {"this_property": ["Our DFT code, r²SCAN single point with electric field gradients, 2 runs (16 atoms): 13 s (288 k-points) and 15 s (490 k-points) on 16 vCPUs (AMD EPYC).", "Our DFT code, r²SCAN single point (16 atoms, 288 k-points): 19 s on 16 vCPUs (AMD EPYC).", "Together these used 13 vCPU-minutes."]}}